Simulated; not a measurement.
{"material": "Hf0.25Zr0.75O2 with Sr on 3.12% of the cation sites and compensating vacancies on 1.56% of the O sites, stress-free", "series": ["Fluorite oxides with 1 Sr on cation sites and 1 anion vacancy, in a cell of 32 formula units, stress-free: the host changes", "Hf0.25Zr0.75O2 with 1 X on cation sites and 1 anion vacancy, in a cell of 32 formula units, stress-free: the element X changes", "Hf0.25Zr0.75O2 with n Sr on cation sites and n anion vacancies, in a cell of 32 formula units, stress-free: the number n changes"], "method": "Plane-wave PAW DFT in our DFT code, with static nuclei, in a neutral periodic cell of 32 formula units, Zr24Hf7SrO63. Structures were searched with the learned potential PET-MAD, which also proposed the steps, and relaxed on r²SCAN+rVV10's forces at the k-point (¼, ¼, ¼). Values in r²SCAN, PBEsol and LDA are each relaxed again in that functional, on its own lattice, and HSE06's are single points on the r²SCAN+rVV10 structures. Energies, gaps and charges are taken on four k-points that include Γ, after a search for lower electronic states, which also tries spin in the main method, and in the others if the gap is narrow. A gap is between the last filled and the first empty level there, a defect's included. The smooth cutoff is centred at 570 eV, or 510 eV in HSE06. The cell's edges are free and its angles held. The polar phase's long axis is a, its polar and spacer layers alternate along b, and its polar axis is c. Space groups are those of the pure oxides. The starting state was tested for a plateau by relaxing its atoms further, towards 0.001 eV/Å, and then its cell if they moved, and any fall of over 0.5 meV per formula unit was kept. The reversed states and any minimum on a route weren't tested so. The cations are in one fixed quasi-random arrangement. Coordinations are Hoppe's effective ones, with their weighted bond lengths. The dopants' and vacancies' sites aren't searched again in the reversed state, so it can differ in energy. Uniform reversal is a climbing elastic band on which the rows of anions along c are held in step, as is the ions' net shift along a and b. The atoms are otherwise free. A barrier is its top over the starting state. That top wasn't tested for a second unstable direction, so a lower way may lie beside it. The polarisation is half the charge that a reversal moves along c, by Berry phases. Those phases, and the images' and the reversed state's energies, are at (¼, ¼, ¼). The steepest slope is the field along c at which the band's own path would run downhill throughout. Nothing is relaxed in a field, so it only estimates the intrinsic coercive field. Real films switch by nuclei and moving walls, at lower fields. The free path holds no atoms, and its barrier depends on the cell's size. It was searched with PET-MAD, on which its way between the saddles rests. The other methods have only the saddle that is highest in the main one.", "known_errors": ["The checks against measurements give mean differences, for r²SCAN+rVV10 unless another method is named. Our marks were set beforehand. A value's is in brackets, and changes between compositions or stresses have to be within 50% of their size, with 80% going the right way.", "The polarisation by the tetragonal route, against spontaneous ones inferred from Y-doped HfO2 films: 12% off on 3 values (mark 20%). This met our marks.", "That polarisation, against √3 times the remanent one of (111) HfO2 films with Ce, Y or Zr: 2.1 times as large on 5 values (mark 20%); the changes are 46% off; 2 of 2 go the right way. This missed our marks. A remanent value counts only the part of a film that is polar and switches.", "The steepest slope of a uniform reversal's energy against its polarisation, on the route where it's least, against the coercive fields along c of (111) HfO2 films with Ce, Y or Zr: 7.7 times as large on 5 values (mark 50%). This missed our marks. Films switch by nuclei and moving walls.", "Barriers have no measured values. Other dopants weren't checked, nor the effects of vacancies or strain.", "VASP's r²SCAN+rVV10 differs by 4% on 22 barriers (of 74 meV per formula unit on average).", "In undoped crystals, on 24 barriers (of 106 meV per formula unit on average), the differences from the RPA are 5% for r²SCAN+rVV10, 7% for r²SCAN, 5% for PBEsol, 9% for LDA and 12% for HSE06.", "The free path is searched twice, the second time harder, and the lower sound one is kept. ", "Our DFT code warns that the Berry phases' mesh is coarse, but 2×2×4 k-points changed 15 polarisations by 0.3% at most.", "Another quasi-random arrangement of the dopants changed 48 uniform barriers by 11% on average, and 37 meV per formula unit at most."], "starting_state": {"r²SCAN+rVV10": {"a_b_c_A": [5.272, 5.056, 5.097], "volume_per_cation_site_A3": 33.96, "by_element": {"Sr": {"coordination": 6.3, "bond_A": 2.443, "bader_charge_e": 1.59}, "Zr": {"coordination": 6.6, "bond_A": 2.142, "bader_charge_e": 2.68}, "Hf": {"coordination": 6.7, "bond_A": 2.132, "bader_charge_e": 2.73}, "O": {"coordination": 3.4, "bond_A": 2.141, "bader_charge_e": -1.35}}, "mean_anion_shifts_from_fluorite_A": {"tetragonal_along_a": 0.35, "polar_along_c": 0.282, "antipolar_along_c": 0.277}}, "gap_eV": {"r²SCAN+rVV10": 3.98, "HSE06": 5.09}}, "uniform_reversal": {"by the tetragonal structure": {"motion": "The threefold oxygens go back through their fluorite sites, and the same layers end polar.", "barrier_meV_per_formula_unit": {"r²SCAN+rVV10": 45.2, "r²SCAN": 44.0, "PBEsol": 42.5, "LDA": 39.5, "HSE06": 41.4}, "polarisation_uC_per_cm2": {"r²SCAN+rVV10": 48.3, "r²SCAN": 46.5, "PBEsol": 49.0, "LDA": 50.7}, "steepest_slope_as_a_field_there_and_back_MV_per_cm": {"r²SCAN+rVV10": [9.8, 5.9], "r²SCAN": [9.6, 5.9], "PBEsol": [9.3, 6.1], "LDA": [8.9, 5.6]}, "reversed_state's_energy_meV_per_formula_unit": {"r²SCAN+rVV10": 28.4, "r²SCAN": 26.4, "PBEsol": 24.7, "LDA": 25.7}, "r²SCAN+rVV10": {"tetragonal_minimum": "yes", "anions'_mean_travel_against_the_cations_A": 0.528, "effective_charge_of_an_anion_over_that_travel_e": -1.97, "images": {"charge_switched_uC_per_cm2": [0.0, 6.5, 12.9, 19.9, 28.2, 36.4, 46.2, 58.0, 67.7, 75.5, 83.5, 90.1, 96.5], "energy_meV_per_formula_unit": [0.0, 5.9, 18.5, 30.9, 36.0, 32.6, 27.9, 33.3, 42.1, 45.1, 40.8, 32.8, 28.4], "largest_force_left_eV_per_A": 0.03}}, "top": {"r²SCAN+rVV10": {"a_b_c_A": [5.239, 5.097, 5.104], "volume_per_cation_site_A3": 34.07, "by_element": {"Sr": {"coordination": 6.6, "bond_A": 2.412, "bader_charge_e": 1.59}, "Zr": {"coordination": 6.4, "bond_A": 2.138, "bader_charge_e": 2.69}, "Hf": {"coordination": 6.3, "bond_A": 2.122, "bader_charge_e": 2.73}, "O": {"coordination": 3.2, "bond_A": 2.138, "bader_charge_e": -1.35}}, "mean_anion_shifts_from_fluorite_A": {"tetragonal_along_a": 0.299, "polar_along_c": -0.125, "antipolar_along_c": -0.102}}, "gap_eV": {"r²SCAN+rVV10": 4.22, "HSE06": 5.35}}}, "with the layers changing roles": {"motion": "The spacer layers turn polar as the polar ones turn into spacers. Halfway is the Pbcn structure, or the tetragonal one where the antipolar shift vanishes.", "barrier_meV_per_formula_unit": {"r²SCAN+rVV10": 51.0, "r²SCAN": 49.2, "PBEsol": 48.8, "LDA": 47.2, "HSE06": 47.8}, "polarisation_uC_per_cm2": {"r²SCAN+rVV10": 48.9, "r²SCAN": 46.9, "PBEsol": 49.5, "LDA": 51.5}, "steepest_slope_as_a_field_there_and_back_MV_per_cm": {"r²SCAN+rVV10": [10.2, 9.0], "r²SCAN": [10.1, 8.9], "PBEsol": [10.5, 8.9], "LDA": [9.5, 8.6]}, "reversed_state's_energy_meV_per_formula_unit": {"r²SCAN+rVV10": 20.1, "r²SCAN": 18.3, "PBEsol": 19.5, "LDA": 21.6}, "antipolar_shift_near_halfway_A": {"r²SCAN+rVV10": 0.02, "r²SCAN": 0.02, "PBEsol": 0.02, "LDA": 0.01}, "r²SCAN+rVV10": {"anions'_mean_travel_against_the_cations_A": 0.536, "effective_charge_of_an_anion_over_that_travel_e": -1.96, "images": {"charge_switched_uC_per_cm2": [0.0, 5.4, 10.9, 16.6, 23.1, 31.4, 47.2, 52.6, 50.7, 70.0, 72.9, 81.9, 87.5, 92.7, 97.8], "energy_meV_per_formula_unit": [0.0, 4.1, 13.9, 26.1, 36.7, 42.1, 36.2, 36.3, 36.0, 50.2, 50.9, 43.2, 33.1, 23.9, 20.1], "largest_force_left_eV_per_A": 0.07}}, "top": {"r²SCAN+rVV10": {"a_b_c_A": [5.24, 5.098, 5.103], "volume_per_cation_site_A3": 34.08, "by_element": {"Sr": {"coordination": 6.7, "bond_A": 2.424, "bader_charge_e": 1.59}, "Zr": {"coordination": 6.3, "bond_A": 2.135, "bader_charge_e": 2.69}, "Hf": {"coordination": 6.3, "bond_A": 2.124, "bader_charge_e": 2.73}, "O": {"coordination": 3.2, "bond_A": 2.136, "bader_charge_e": -1.35}}, "mean_anion_shifts_from_fluorite_A": {"tetragonal_along_a": 0.297, "polar_along_c": -0.11, "antipolar_along_c": 0.108}}, "gap_eV": {"r²SCAN+rVV10": 4.19, "HSE06": 5.31}}}, "across the cation planes": {"motion": "The threefold oxygens go on through a plane of cations, by the Pbcm structure. That moves charge the opposite way to the other two routes.", "barrier_meV_per_formula_unit": {"r²SCAN+rVV10": 135.2, "r²SCAN": 146.5, "PBEsol": 139.1, "LDA": 136.6, "HSE06": 165.7}, "polarisation_uC_per_cm2": {"r²SCAN+rVV10": 64.8, "r²SCAN": 66.0, "PBEsol": 64.7, "LDA": 64.7}, "steepest_slope_as_a_field_there_and_back_MV_per_cm": {"r²SCAN+rVV10": [15.1, 15.3], "r²SCAN": [15.9, 16.2], "PBEsol": [15.7, 15.9], "LDA": [15.9, 16.2]}, "reversed_state's_energy_meV_per_formula_unit": {"r²SCAN+rVV10": 0.3, "r²SCAN": 0.4, "PBEsol": 0.2, "LDA": 0.2}, "r²SCAN+rVV10": {"anions'_mean_travel_against_the_cations_A": 0.69, "effective_charge_of_an_anion_over_that_travel_e": -2.02, "images": {"charge_switched_uC_per_cm2": [0.0, 7.9, 18.2, 31.4, 47.5, 65.0, 82.7, 98.4, 111.3, 121.6, 129.5], "energy_meV_per_formula_unit": [0.0, 7.6, 33.9, 76.0, 117.4, 134.9, 116.7, 76.0, 34.4, 7.9, 0.3], "largest_force_left_eV_per_A": 0.06}}, "top": {"r²SCAN+rVV10": {"a_b_c_A": [5.302, 5.008, 5.003], "volume_per_cation_site_A3": 33.21, "by_element": {"Sr": {"coordination": 6.1, "bond_A": 2.456, "bader_charge_e": 1.59}, "Zr": {"coordination": 6.1, "bond_A": 2.126, "bader_charge_e": 2.67}, "Hf": {"coordination": 6.0, "bond_A": 2.105, "bader_charge_e": 2.72}, "O": {"coordination": 3.0, "bond_A": 2.11, "bader_charge_e": -1.34}}, "mean_anion_shifts_from_fluorite_A": {"tetragonal_along_a": 0.355, "polar_along_c": 0.616, "antipolar_along_c": 0.616}}, "gap_eV": {"r²SCAN+rVV10": 3.73, "HSE06": 4.8}}}}, "easiest_uniform_route": {"r²SCAN+rVV10": "by the tetragonal structure", "r²SCAN": "by the tetragonal structure", "PBEsol": "by the tetragonal structure", "LDA": "by the tetragonal structure", "HSE06": "by the tetragonal structure"}, "lowest_free_path_found": {"search": "PET-MAD relaxed 14 paths, towards 3 reversed states. The one that was kept, by its r²SCAN+rVV10 top, began as the route by the tetragonal structure, taken as a moving front. It has 3 high summits in PET-MAD, of which r²SCAN+rVV10 refined 2.", "barrier_meV_per_formula_unit": {"r²SCAN+rVV10": 34.8, "r²SCAN": 33.0, "PBEsol": 32.2, "LDA": 29.4, "HSE06": 31.5}, "r²SCAN+rVV10": {"barrier_eV_per_cell": 1.11, "barrier_over_the_lowest_uniform_one": 0.77, "rows_of_oxygen_at_the_top": {"under a fifth of the way": 0, "on their way": 3, "over four fifths of the way": 5}}, "top": {"r²SCAN+rVV10": {"a_b_c_A": [5.236, 5.093, 5.106], "volume_per_cation_site_A3": 34.04, "by_element": {"Sr": {"coordination": 6.7, "bond_A": 2.437, "bader_charge_e": 1.59}, "Zr": {"coordination": 6.5, "bond_A": 2.142, "bader_charge_e": 2.69}, "Hf": {"coordination": 6.5, "bond_A": 2.125, "bader_charge_e": 2.73}, "O": {"coordination": 3.3, "bond_A": 2.141, "bader_charge_e": -1.35}}, "mean_anion_shifts_from_fluorite_A": {"tetragonal_along_a": 0.309, "polar_along_c": -0.156, "antipolar_along_c": -0.134}}, "gap_eV": {"r²SCAN+rVV10": 4.3, "HSE06": 5.43}}}, "changes": {"from": "Hf0.25Zr0.75O2, stress-free", "the barrier to uniform reversal by the tetragonal structure, in meV per formula unit": {"r²SCAN+rVV10": -6.4, "r²SCAN": -6.5, "PBEsol": -7.4, "LDA": -7.8, "HSE06": -8.4, "methods_agree_on_the_sign": "yes"}, "the barrier to uniform reversal with the layers changing roles, in meV per formula unit": "Not compared, as the two cases' bands pass by different structures halfway.", "the barrier to uniform reversal across the cation planes, in meV per formula unit": {"r²SCAN+rVV10": -3.4, "r²SCAN": -5.5, "PBEsol": -4.5, "LDA": -2.9, "HSE06": -6.9, "methods_agree_on_the_sign": "yes"}, "the barrier on the lowest free path found, in meV per formula unit": {"r²SCAN+rVV10": -16.3, "r²SCAN": -17.1, "PBEsol": -17.1, "LDA": -16.3, "HSE06": -17.9, "methods_agree_on_the_sign": "yes", "note": "The two paths differ in kind, as only one has its rows in step at its top."}, "the polarisation that reverses by the tetragonal structure, in μC/cm²": {"r²SCAN+rVV10": -5.4, "r²SCAN": -5.3, "PBEsol": -5.4, "LDA": -5.8, "methods_agree_on_the_sign": "yes"}, "the polarisation that reverses across the cation planes, in μC/cm²": {"r²SCAN+rVV10": -2.1, "r²SCAN": -2.2, "PBEsol": -1.9, "LDA": -1.7, "methods_agree_on_the_sign": "yes"}}, "r²SCAN+rVV10_structure_at_the_top_by_the_tetragonal_structure": {"cell_A": [[10.478, 0.0, 0.0], [0.0, 10.195, 0.0], [0.0, 0.0, 10.208]], "fractional_positions": {"Sr": "0.9914 0.9971 0.0163", "Zr": "0.9963 0.0059 0.5300; 0.0057 0.2388 0.2709; 0.9927 0.5060 0.0271; 0.9938 0.4944 0.5155; 0.0044 0.7500 0.2783; 0.0230 0.7314 0.7608; 0.2538 0.0030 0.2729; 0.2636 0.0121 0.7806; 0.2402 0.2479 0.0262; 0.2417 0.2490 0.5257; 0.2551 0.5064 0.2790; 0.2670 0.5085 0.7830; 0.2378 0.7462 0.0314; 0.4922 0.0077 0.0310; 0.4905 0.0073 0.5281; 0.4914 0.5042 0.5244; 0.5075 0.7464 0.2836; 0.5161 0.7487 0.7772; 0.7542 0.0036 0.2772; 0.7444 0.2533 0.5202; 0.7564 0.5019 0.2749; 0.7630 0.5087 0.7777; 0.7395 0.7421 0.0372; 0.7549 0.7540 0.5293", "Hf": "0.0094 0.2492 0.7776; 0.2466 0.7537 0.5253; 0.5040 0.2455 0.2778; 0.5120 0.2539 0.7793; 0.4891 0.5095 0.0329; 0.7463 0.0186 0.7653; 0.7375 0.2423 0.0289", "O": "0.1458 0.1223 0.1518; 0.1025 0.1159 0.3960; 0.1488 0.1094 0.6405; 0.1208 0.1295 0.8851; 0.0778 0.3546 0.1214; 0.1564 0.3656 0.3795; 0.0810 0.3517 0.6219; 0.1694 0.3663 0.8751; 0.1412 0.6067 0.1468; 0.1047 0.6203 0.4003; 0.1537 0.6175 0.6507; 0.1153 0.6171 0.8999; 0.1025 0.8483 0.1422; 0.1634 0.8637 0.3812; 0.0925 0.8535 0.6189; 0.1548 0.8638 0.8732; 0.3920 0.1407 0.1494; 0.3530 0.1343 0.3982; 0.3968 0.1417 0.6507; 0.3632 0.1418 0.9009; 0.3312 0.4007 0.1221; 0.4093 0.3900 0.3762; 0.3318 0.3976 0.6246; 0.4233 0.4009 0.8754; 0.3902 0.6420 0.1504; 0.3545 0.6351 0.3989; 0.4051 0.6419 0.6474; 0.3638 0.6428 0.9000; 0.3380 0.8991 0.1201; 0.4108 0.8898 0.3812; 0.3410 0.8945 0.6282; 0.4255 0.8988 0.8727; 0.6370 0.1116 0.1485; 0.6022 0.1185 0.3971; 0.6422 0.1320 0.6453; 0.6058 0.1201 0.8970; 0.5799 0.3553 0.1249; 0.6563 0.3622 0.3772; 0.5856 0.3720 0.6326; 0.6732 0.3598 0.8743; 0.6358 0.6114 0.1549; 0.6063 0.6195 0.4047; 0.6561 0.6334 0.6562; 0.6114 0.6202 0.9053; 0.5858 0.8579 0.1325; 0.6596 0.8641 0.3895; 0.6009 0.8825 0.6442; 0.6970 0.8726 0.8910; 0.8743 0.1462 0.1578; 0.8534 0.1242 0.4063; 0.8954 0.1347 0.6498; 0.8518 0.1412 0.8891; 0.8268 0.4010 0.1104; 0.9053 0.3818 0.3716; 0.8319 0.3961 0.6201; 0.9244 0.4072 0.8625; 0.8920 0.6305 0.1530; 0.8521 0.6271 0.4015; 0.9050 0.6269 0.6435; 0.8670 0.6577 0.8969; 0.8380 0.8756 0.1460; 0.9069 0.8796 0.3956; 0.8549 0.8835 0.6593"}}, "run_times": ["tighter r²SCAN+rVV10 relaxations of the phases in our DFT code, 4 runs (95 atoms): 68 to 133 s each on 8 vCPUs (AMD EPYC 9755).", "one route's r²SCAN+rVV10 relaxations and elastic bands in our DFT code, with starts and steps from PET-MAD, 3 runs (95 atoms): 834 to 1,871 s each on 8 vCPUs (AMD EPYC 9755).", "a search for paths with PET-MAD, and its r²SCAN+rVV10 saddles in our DFT code, 2 runs (95 atoms): 1,024 to 1,904 s each on 16 vCPUs (AMD EPYC 9755).", "r²SCAN+rVV10 single points in our DFT code, with a search for lower electronic states and Bader charges (95 atoms): 1,622 s on 8 vCPUs (AMD EPYC 9755).", "the phases, bands and saddle relaxed again in r²SCAN, in our DFT code, with steps from PET-MAD (95 atoms): 1,725 s on 8 vCPUs (AMD EPYC 9755).", "tighter r²SCAN relaxations of the phases in our DFT code (95 atoms): 319 s on 8 vCPUs (AMD EPYC 9755).", "r²SCAN single points in our DFT code, with a search for lower electronic states (95 atoms): 910 s on 8 vCPUs (AMD EPYC 9755).", "the phases, bands and saddle relaxed again in PBEsol, in our DFT code, with steps from PET-MAD (95 atoms): 1,480 s on 8 vCPUs (AMD EPYC 9755).", "tighter PBEsol relaxations of the phases in our DFT code (95 atoms): 204 s on 8 vCPUs (AMD EPYC 9755).", "PBEsol single points in our DFT code, with a search for lower electronic states (95 atoms): 214 s on 8 vCPUs (AMD EPYC 9755).", "the phases, bands and saddle relaxed again in LDA, in our DFT code, with steps from PET-MAD (95 atoms): 1,682 s on 8 vCPUs (AMD EPYC 9755).", "tighter LDA relaxations of the phases in our DFT code (95 atoms): 147 s on 8 vCPUs (AMD EPYC 9755).", "LDA single points in our DFT code, with a search for lower electronic states (95 atoms): 167 s on 8 vCPUs (AMD EPYC 9755).", "HSE06 single points in our DFT code, with a search for lower electronic states (95 atoms): 62 s on one H100.", "r²SCAN+rVV10 single points in our DFT code, with a search for lower electronic states and Berry phases (95 atoms): 1,874 s on 8 vCPUs (AMD EPYC 9755).", "r²SCAN single points in our DFT code, with a search for lower electronic states and Berry phases (95 atoms): 2,239 s on 8 vCPUs (AMD EPYC 9755).", "PBEsol single points in our DFT code, with a search for lower electronic states and Berry phases (95 atoms): 534 s on 8 vCPUs (AMD EPYC 9755).", "LDA single points in our DFT code, with a search for lower electronic states and Berry phases (95 atoms): 463 s on 8 vCPUs (AMD EPYC 9755)."]}